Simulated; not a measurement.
{"formula": "MnNiPdAl", "space_group": "F-43m", "property": "magnetocrystalline anisotropy and orbital moments", "method": {"name": "r²SCAN with spin–orbit coupling, by second variation with a local stand-in for r²SCAN's exchange–correlation kernel in the spins' response", "program": "dft", "known_error": "We haven't tested its orbital moments against measurements."}, "notes": ["Orbital moments are means over a site's atoms, within atomic spheres, in second variation, and positive where parallel to the atom's spin.", "The finest k-mesh has 729 points, with 43 empty bands and a smearing of 0.1 eV.", "The remaining notes are on the crystal's structure and ground state.", "r²SCAN can give a metal moments that are too large, or that the real one lacks, and can choose the wrong order."], "values": {"anisotropy_constant_MJ_per_m3": null, "spin_magnetisation_T": 0.98, "orbital_moments_μB": {"spins along a": {"Mn": 0.009, "Ni": 0.031, "Pd": 0.013}}}, "structure": {"cell": {"a": 5.977}, "sites": [["Mn", "4a", 0, 0, 0], ["Ni", "4c", 0.25, 0.25, 0.25], ["Pd", "4d", 0.75, 0.75, 0.75], ["Al", "4b", 0.5, 0.5, 0.5]], "relaxed_in": "r²SCAN", "starting_structure": "a calculated one from the Open Quantum Materials Database"}, "ground_state": {"method": "r²SCAN", "program": "dft", "energy_above_hull_meV_per_atom": 62, "magnetic_order": "ferromagnetic"}, "notes_on_the_results": {"notes": ["Spin–orbit coupling is added to the collinear state by second variation. In r²SCAN the spin moments within atomic spheres are Mn 3.87, Ni 0.48, Pd 0.19, Al −0.04 μB.", "The crystal and its order are cubic, so to second order in the coupling no direction is favoured. The fourth-order constant that is left isn't calculated. In a metal it is usually some hundredths of a MJ/m³, but can be much more where an atom has a large orbital moment."]}, "run_times": {"this_property": ["r²SCAN single point with force-theorem magnetic anisotropy (4 atoms, 9×9×9 k-mesh, spin-polarised): 25 s on 4 vCPUs (AMD EPYC)."]}}